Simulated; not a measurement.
{"formula": "VMo2Se2S4", "space_group": "P3m1", "property": "electronic permittivity and Born charges", "method": {"name": "HSE06 perturbation theory, with the ions held, on the structure from r²SCAN+rVV10, in its magnetic order", "program": "dft", "known_error": "In our tests of HSE06 on 15 magnetic insulators, beside four in which it gave no value or didn't finish, the electronic permittivity was typically 6% from the measured one, and no crystal's mean error was much over 10%, except in two compounds of Eu, whose values were 20 and 51% too high, but no tested crystal was made of layers or chains."}, "notes": ["The indices and the reflectance, at normal incidence, hold well below the gap and above the vibrations, and the polarisability is by Clausius and Mossotti's relation. A single permittivity is a mean over directions, and the single index and the reflectance follow from the mean electronic permittivity. The principal indices are listed lowest first, and the birefringence is their spread.", "Tensors have x along a and y in the plane of a and b, and a Born tensor is that of the atom at its site's listed position, with a row for each direction of the field. An element's sites are numbered in the structure's order.", "The structure's stability wasn't tested in HSE06.", "The remaining notes are on the crystal's structure and ground state.", "r²SCAN+rVV10 can choose the wrong magnetic order, or give one to a crystal that really has none."], "caution": "Some of these results are doubtful; see the notes after them.", "structure": {"cell": {"a": 3.217, "c": 19.426}, "sites": [["V", "1a", 0, 0, 0], ["Mo", "1a", 0, 0, 0.3549], ["Mo", "1b", "1/3", "2/3", 0.6732], ["Se", "1b", "1/3", "2/3", 0.083], ["Se", "1b", "1/3", "2/3", 0.917], ["S", "1a", 0, 0, 0.5938], ["S", "1a", 0, 0, 0.7526], ["S", "1b", "1/3", "2/3", 0.2755], ["S", "1b", "1/3", "2/3", 0.4343]], "relaxed_in": "r²SCAN+rVV10", "starting_structure": "a calculated one from the Alexandria database"}, "values": {"electronic_permittivity": 12.4, "refractive_index": 3.53, "principal_refractive_indices": [2.276, 4.008, 4.008], "birefringence": 1.732, "reflectance_below_the_gap": 0.312, "electronic_polarisability_Å3_per_formula_unit": 32.9, "electronic_permittivity_tensor": [[16.1, 0, 0], [0, 16.1, 0], [0, 0, 5.18]], "born_charges_e": [{"site": "V", "mean": 0.11, "tensor": [[0.1, 0, 0], [0, 0.1, 0], [0, 0, 0.13]]}, {"site": "Mo1", "mean": -0.81, "tensor": [[-0.98, 0, 0], [0, -0.98, 0], [0, 0, -0.47]]}, {"site": "Mo2", "mean": -0.84, "tensor": [[-1.0, 0, 0], [0, -1.0, 0], [0, 0, -0.52]]}, {"site": "Se1", "mean": -0.04, "tensor": [[-0.04, 0, 0], [0, -0.04, 0], [0, 0, -0.05]]}, {"site": "Se2", "mean": -0.03, "tensor": [[-0.02, 0, 0], [0, -0.02, 0], [0, 0, -0.07]]}, {"site": "S1", "mean": 0.4, "tensor": [[0.48, 0, 0], [0, 0.48, 0], [0, 0, 0.24]]}, {"site": "S2", "mean": 0.42, "tensor": [[0.48, 0, 0], [0, 0.48, 0], [0, 0, 0.28]]}, {"site": "S3", "mean": 0.39, "tensor": [[0.48, 0, 0], [0, 0.48, 0], [0, 0, 0.22]]}, {"site": "S4", "mean": 0.4, "tensor": [[0.48, 0, 0], [0, 0.48, 0], [0, 0, 0.23]]}]}, "ground_state": {"method": "r²SCAN+rVV10", "program": "dft", "energy_above_hull_meV_per_atom": 29, "magnetic_order": "ferromagnetic", "kind_of_order_is_decided_in_this_method": false}, "notes_on_the_results": {"notes": ["Where the gap without exact exchange is narrow or closed, as it is here, HSE06's electronic permittivity can be far off.", "The remaining notes are on the crystal's structure and ground state.", "The magnetic order is undecided, since the lowest states are too close to rank with confidence.", "Calculated moments can open a gap as narrow as this crystal's in one that is really a metal, as r²SCAN's do in TaSe₂, though a real gap may also be wider."]}, "run_times": {"this_property": ["HSE06 single point (9 atoms, 98 k-points, spin-polarised): 53 s on 16 vCPUs (AMD EPYC).", "HSE06 DFPT permittivity and Born charges with their ground state (9 atoms, 98 k-points, 128-point k-mesh for the field's response in a reduced basis, 288-point k-mesh for the sum of the electric susceptibility, 16-point k-mesh for the exact exchange in that response, spin-polarised): 58 min on 32 vCPUs (Intel Xeon).", "Together these used 31 vCPU-hours."]}}